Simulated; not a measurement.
{"formula": "Ca2ScPt7As3", "space_group": "I-4m2", "property": "relaxed structure and formation energy", "method": {"name": "r²SCAN", "program": "our DFT code", "known_error": "On compounds other than oxides and halides in our tests, it missed measured formation enthalpies by 0.06 eV per atom and volumes by 1.6% on average. Its competing phases and elements may have used any of our builds. Put on one zero, their energies agreed within 0.13 meV per atom in nine of ten, but about one magnetic run in fifty ended in another state."}, "notes": ["A learned potential took the relaxation's first steps, and DFT finished it. No distortion of lower symmetry was looked for, except any that an order of spins or orbitals brings, so the crystal may be unstable against one.", "The values with spin–orbit coupling rest on a further run, with no atom moved. All the others leave it out. In our tests on six compounds, our DFT code and VASP differed by 0.01 eV per atom on average in the coupling's effect on the formation energy.", "The hull is built from a list of measured and predicted phases of these elements, in the same method. Most of those were relaxed by a learned potential and then loosely by DFT, which in a few left the potential's cell as it was.", "In our tests the cohesive energies of 22 transition metals missed by 0.4 eV per atom on average, and a compound carries its elements' errors in proportion.", "The states at the Fermi level are averaged over about 0.1 eV.", "A label such as Pt1 counts that element's sites, in the structure's order.", "Our list of phases has no other structure of this formula, so none was compared."], "structure": {"cell": {"a": 4.094, "c": 28.344}, "sites": [["Ca", "4e", 0, 0, 0.1658], ["Sc", "2a", 0, 0, 0], ["Pt", "2b", 0, 0, 0.5], ["Pt", "4e", 0, 0, 0.2957], ["Pt", "4f", 0, 0.5, 0.0684], ["Pt", "4f", 0, 0.5, 0.5699], ["As", "2c", 0, 0.5, 0.25], ["As", "4e", 0, 0, 0.3796]], "relaxed_in": "r²SCAN", "before_relaxation": {"source": "a calculated one, made by putting other elements into a structure from the Materials Project or the Crystallography Open Database and relaxing it with the learned potential PET-OMat", "space_group": "I-4m2", "cell": {"a": 4.13, "c": 28.555}, "sites": [["Ca", "4e", 0, 0, 0.1652], ["Sc", "2a", 0, 0, 0], ["Pt", "2b", 0, 0, 0.5], ["Pt", "4e", 0, 0, 0.2957], ["Pt", "4f", 0, 0.5, 0.069], ["Pt", "4f", 0, 0.5, 0.569], ["As", "2c", 0, 0.5, 0.25], ["As", "4e", 0, 0, 0.3804]]}}, "values": {"formation_energy_eV_per_atom": -1.004, "energy_above_hull_meV_per_atom": 0, "cohesive_energy_eV_per_atom": 5.36, "band_gap_eV": 0.0, "states_at_fermi_level_per_eV_per_atom": 0.3, "unenhanced_sommerfeld_coefficient_mJ_per_K2_per_mol_of_atoms": 0.7, "density_g_per_cm3": 11.99, "volume_Å3_per_atom": 18.27, "magnetic_order": "none", "formation_energy_with_spin_orbit_eV_per_atom": -0.97, "band_gap_with_spin_orbit_eV": 0.0, "states_at_fermi_level_with_spin_orbit_per_eV_per_atom": 0.31, "dimensions_of_bonding": 3, "is_polar": false, "nearest_neighbours_Å": {"Pt–As": 2.38, "Pt–Pt": 2.82, "Sc–Pt": 2.82, "Ca–Pt": 3.09}, "neighbours": {"Ca": "8 Pt (4 at 3.09, 2 at 3.40 and 2 at 3.44 Å) and 6 As (2 at 3.14 and 4 at 3.17 Å) [CaAs₆ trigonal prism]", "Sc": "12 Pt (4 at 2.82, 4 at 2.85 and 4 at 2.89 Å) [cuboctahedron]", "Pt1": "8 Pt (4 at 2.82 and 4 at 2.85 Å) and 4 Sc at 2.89 Å [cuboctahedron]", "Pt2": "3 As (1 at 2.38 and 2 at 2.42 Å) and 4 Ca at 3.09 Å [PtAs₃ trigonal plane]", "Pt3 and Pt4": "2 As at 2.50 to 2.52 Å (108 to 110° apart), 2 Sc at 2.82 to 2.85 Å, 6 Pt at 2.82 to 2.90 Å and 2 Ca at 3.40 to 3.44 Å", "As1": "4 Pt at 2.42 Å and 4 Ca at 3.14 Å", "As2": "5 Pt (1 at 2.38, 2 at 2.50 and 2 at 2.52 Å) and 4 Ca at 3.17 Å"}, "lowest_mixture_of_other_formulas": [{"formula": "CaPt4As6", "space_group": "C2/c", "share_of_atoms": 0.317, "formation_energy_eV_per_atom": -0.748, "structure_is_by_analogy": true}, {"formula": "ScPt3", "space_group": "Pm-3m", "share_of_atoms": 0.308, "formation_energy_eV_per_atom": -1.119, "structure_is_from": "the Materials Project"}, {"formula": "CaPt2", "space_group": "Fd-3m", "share_of_atoms": 0.202, "formation_energy_eV_per_atom": -1.024, "structure_is_from": "the Materials Project"}, {"formula": "CaPtAs", "space_group": "I4_1md", "share_of_atoms": 0.173, "formation_energy_eV_per_atom": -1.153, "structure_is_from": "Alexandria"}], "energy_above_that_mixture_meV_per_atom": -16}, "notes_on_the_results": {"notes": ["Through its 6 As, Ca shares faces with 2 Ca, edges with 2 Ca and 9 Pt, and corners with 8 Ca (Ca–As–Ca 125 to 132°) and 10 Pt. Through its 3 As, Pt2 shares edges with 5 Ca, and corners with 2 Ca and 10 Pt (Pt–As–Pt 107 to 126°). Through their 2 As, Pt3 and Pt4 each share edges with 2 Ca, and corners with 4 Ca and 8 Pt (Pt–As–Pt 70 to 126°). That count leaves out Sc.", "The formation energy is relative to fcc Ca, hcp Sc (ferromagnetic in r²SCAN, unlike the real metal; the moments lower that metal by about 40 meV per Sc atom), fcc Pt and black As (not its usual form).", "No lower state came from starting with parallel spins."]}, "run_times": {"relaxation_and_ground_state": ["The learned potential PET-MAD, first guess at the structure, which DFT may not use (13 atoms): 10 s on 4 vCPUs (Intel Xeon).", "Our DFT code, r²SCAN single point, 5 runs (13 atoms): from 17 s (144 k-points, light settings) to 38 s (400 k-points) on 4 vCPUs (AMD EPYC), summing to 2.2 min.", "Our DFT code, r²SCAN relaxation (13 atoms, 243 k-points, 6 steps): 18 s on 16 vCPUs (AMD EPYC).", "Our DFT code, r²SCAN single point with band energies (13 atoms, 200 k-points, bands at 106 k-points): 19 s on 16 vCPUs (AMD EPYC).", "Our DFT code, r²SCAN single point with density of states (13 atoms, 81 k-points, 648-point k-mesh for the density of states): 36 s on 4 vCPUs (AMD EPYC).", "Our DFT code, r²SCAN+SOC single point with density of states (13 atoms, 81 k-points, 648-point k-mesh for the density of states): 43 s on 16 vCPUs (AMD EPYC).", "Together these used 33 vCPU-minutes."]}}